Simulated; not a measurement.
{"formula": "MoZn", "space_group": "I4/mmm", "property": "plasma frequency and Fermi velocity", "method": {"name": "r²SCAN", "program": "The DFT code and BoltzTraP2 26.3.1", "known_error": "In our tests on 28 metals, its plasma frequencies missed the measured ones by 13% in the median and were mostly too high, most of all in the magnets Fe and FeSn, at 1.7 and 2.6 times the measured."}, "notes": ["BoltzTraP2 interpolated the bands from 161 irreducible k-points. The sums over the Fermi surface are at 300 K, without spin–orbit coupling. The plasma frequency is Drude's, unscreened. All electrons are taken to have one mean free path λ, which isn't calculated. Correlations that make electrons heavier are left out."], "values": {"plasma_frequency_eV": 4.03, "rms_fermi_velocity_1e5_m_per_s": 5.39, "resistivity_times_mean_free_path_1e-16_ohm_m2": 18.2, "lowest_plasma_frequency_eV": 2.88, "highest_plasma_frequency_eV": 4.5, "resistivity_times_mean_free_path_along_best_axis_1e-16_ohm_m2": 15.3, "resistivity_times_mean_free_path_along_worst_axis_1e-16_ohm_m2": 29.5}, "structure": {"cell": {"a": 4.468, "c": 11.894}, "sites": [["Mo", "4d", 0, 0.5, 0.25], ["Mo", "4e", 0, 0, 0.1305], ["Zn", "4c", 0, 0.5, 0], ["Zn", "4e", 0, 0, 0.3793]], "relaxed_in": "r²SCAN", "starting_structure": "a calculated one from the Open Quantum Materials Database"}, "ground_state": {"method": "r²SCAN", "program": "dft", "energy_above_hull_meV_per_atom": 96, "magnetic_order": "none"}, "notes_on_the_results": {"notes": ["The plasma frequency is 4.50 eV in the ab plane and 2.88 along c, with a root mean square of 4.03. On their own k-mesh, these sums have 0.32 states per eV and atom at the Fermi level.", "The resistivity times λ is 15.3 × 10⁻¹⁶ Ω m² in the ab plane and 29.5 along c, with a harmonic mean of 18.2."]}, "run_times": {"this_property": ["r²SCAN single point with band energies, 2 runs (8 atoms, 400 k-points): 9 s (bands at 87 k-points) and 12 s (bands at 161 k-points) on 4 vCPUs (AMD EPYC).", "r²SCAN single point with band energies (8 atoms, 400 k-points, bands at 320 k-points): 16 s on 16 vCPUs (Intel Xeon).", "BoltzTraP2, band interpolation and Boltzmann transport, 2 runs (8 atoms, 5 bands): 5 s (87 irreducible k-points) and 5 s (161 irreducible k-points) on 4 vCPUs (Intel Xeon).", "Together these used 6.3 vCPU-minutes."]}}